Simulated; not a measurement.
{"formula": "SrAu2ZnSn", "space_group": "I-4m2", "property": "relaxed structure and formation energy", "method": {"name": "r²SCAN", "program": "our DFT code", "known_error": "On alloys and other crystals with few anions or none in our tests, it missed measured formation enthalpies by 0.05 eV per atom and volumes by 1.5% on average. Its competing phases and elements may have used any of our builds. Put on one zero, their energies agreed within 0.13 meV per atom in nine of ten, but about one magnetic run in fifty ended in another state."}, "notes": ["A learned potential took the relaxation's first steps, and DFT finished it. No distortion of lower symmetry was looked for, except any that an order of spins or orbitals brings, so the crystal may be unstable against one.", "The values with spin–orbit coupling rest on a further run, with no atom moved. All the others leave it out. In our tests on six compounds, our DFT code and VASP differed by 0.01 eV per atom on average in the coupling's effect on the formation energy.", "The hull is built from a list of measured and predicted phases of these elements, in the same method. Most of those were relaxed by a learned potential and then loosely by DFT, which in a few left the potential's cell as it was.", "In our tests the cohesive energies of 22 transition metals missed by 0.4 eV per atom on average, and a compound carries its elements' errors in proportion.", "The states at the Fermi level are averaged over about 0.1 eV.", "The formation energy is relative to fcc Sr (ferromagnetic in r²SCAN, unlike the real metal; the moments lower that metal by about 8 meV per Sr atom), fcc Au, hcp Zn and grey Sn.", "Our list of phases has no other structure of this formula, so none was compared.", "r²SCAN puts grey tin, the reference for Sn, about 0.1 eV per atom too far below white tin, the metal (against the real difference in Mehl et al., arXiv:2010.07168). So a metal's formation energy can be about 0.1 eV too high for each Sn atom, as our fit to measured intermetallics also finds, with a wide scatter. That changes its energy above the hull only where elemental Sn is a competing phase."], "values": {"formation_energy_eV_per_atom": -0.553, "energy_above_hull_meV_per_atom": 39, "cohesive_energy_eV_per_atom": 3.23, "band_gap_eV": 0.0, "states_at_fermi_level_per_eV_per_atom": 0.46, "unenhanced_sommerfeld_coefficient_mJ_per_K2_per_mol_of_atoms": 1.09, "density_g_per_cm3": 9.54, "volume_Å3_per_atom": 23.18, "magnetic_order": "none", "formation_energy_with_spin_orbit_eV_per_atom": -0.567, "band_gap_with_spin_orbit_eV": 0.0, "states_at_fermi_level_with_spin_orbit_per_eV_per_atom": 0.48, "dimensions_of_bonding": 3, "is_polar": false, "nearest_neighbours_Å": {"Au–Sn": 2.72, "Au–Zn": 2.72, "Sr–Au": 3.42}, "neighbours": {"Sr": "8 Au at 3.42 Å, 4 Zn at 3.69 Å and 4 Sn at 3.69 Å", "Au": "2 Zn at 2.72 Å, 2 Sn at 2.72 Å, 1 Au at 2.75 Å and 4 Sr at 3.42 Å", "Zn": "4 Au at 2.72 Å, 4 Sn at 3.13 Å and 4 Sr at 3.69 Å [distorted cuboctahedron]", "Sn": "4 Au at 2.72 Å, 4 Zn at 3.13 Å and 4 Sr at 3.69 Å [distorted cuboctahedron]"}, "lowest_mixture_of_other_formulas": [{"formula": "SrAu2Sn2", "space_group": "P4/nmm", "share_of_atoms": 0.309, "formation_energy_eV_per_atom": -0.585, "structure_is_from": "the Materials Project"}, {"formula": "Sr2Au6Zn3", "space_group": "R-3c", "share_of_atoms": 0.262, "formation_energy_eV_per_atom": -0.593, "structure_is_from": "the Materials Project"}, {"formula": "SrAuSn", "space_group": "Pnma", "share_of_atoms": 0.229, "formation_energy_eV_per_atom": -0.815, "structure_is_from": "the Materials Project"}, {"formula": "SrAu4Zn9", "space_group": "I4/mcm", "share_of_atoms": 0.2, "formation_energy_eV_per_atom": -0.346, "structure_is_by_analogy": true}], "energy_above_that_mixture_meV_per_atom": 39}, "structure": {"cell": {"a": 4.431, "c": 11.805}, "sites": [["Sr", "2a", 0, 0, 0], ["Au", "4e", 0, 0, 0.3835], ["Zn", "2c", 0, 0.5, 0.25], ["Sn", "2d", 0, 0.5, 0.75]], "relaxed_in": "r²SCAN", "before_relaxation": {"source": "a calculated one from the Alexandria database", "space_group": "I-4m2", "cell": {"a": 4.453, "c": 12.082}, "sites": [["Sr", "2a", 0, 0, 0], ["Au", "4e", 0, 0, 0.3856], ["Zn", "2c", 0, 0.5, 0.25], ["Sn", "2d", 0, 0.5, 0.75]]}}, "notes_on_the_results": {"notes": ["No lower state came from starting with parallel spins."]}, "run_times": {"relaxation_and_ground_state": ["The learned potential PET-MAD, first guess at the structure, which DFT may not use (5 atoms): 10 s on 4 vCPUs (AMD EPYC).", "Our DFT code, r²SCAN single point, 5 runs (5 atoms): from 6 s (75 k-points, spin-polarised) to 13 s (864 k-points) on 4 vCPUs (AMD EPYC), summing to 46 s.", "Our DFT code, r²SCAN relaxation (5 atoms, 400 k-points, 5 steps): 17 s on 4 vCPUs (AMD EPYC).", "Our DFT code, r²SCAN single point with band energies (5 atoms, 400 k-points, bands at 184 k-points): 23 s on 4 vCPUs (AMD EPYC).", "Our DFT code, r²SCAN single point with density of states (5 atoms, 147 k-points, 1,176-point k-mesh for the density of states): 14 s on 4 vCPUs (AMD EPYC).", "Our DFT code, r²SCAN+SOC single point with density of states (5 atoms, 147 k-points, 1,176-point k-mesh for the density of states): 14 s on 16 vCPUs (AMD EPYC).", "Together these used 11 vCPU-minutes."]}}